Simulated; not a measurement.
{"material": "amorphous Sb₃₃Ge₂₇S₄₀", "family": "selector and phase-change alloys", "design": {"base": "Sb", "second": "Ge", "second_percent": 27, "third": "S", "third_percent": 40, "fourth": null, "fourth_percent": 0}, "nominal_atomic_percent": {"Ge": 27.0, "S": 40.0, "Sb": 33.0}, "method": "One cell of this glass, which learned potentials quenched from the melt and DFT then relaxed. One cell's values scatter about the glass's. The melts were cooled under a load, which was chosen to bring six trial glasses near their measured densities. So fast a quench leaves more disorder than a real glass has, and the composition may really crystallise or unmix. VASP then calculated the cells in r²SCAN+rVV10 at one k-point, without spin. A cell counts as relaxed if no force is over 0.15 eV/Å. A learned potential proposes how the ions follow a strain or a field, and directions in which it slides are pinned. That can leave one cell's modulus a fifth too high. The moduli are Voigt's averages, an upper bound. Neighbours are counted within 0.4 Å of the sum of their covalent radii but not across four-membered rings, and their means are over the atoms. The mean bond length averages each kind of bond's median. The formation energy is from the elements' crystals and molecules, whose runs had their own cutoff and k-meshes, with no correction. The electrons' responses are plain r²SCAN's. The spectrum is of independent electrons on a finer mesh, with the empty bands raised by HSE06's shift. Tauc's line is fitted where α is 100,000 to 400,000 per cm. The index is at 1550 nm, from that spectrum alone. The index leaves out the defects' absorption, below the Tauc gap or under 0.25 eV in r²SCAN. A nearly gapless cell's index can be a fifth from the others'.", "check_against_measurements": {"summary": "Against measurements on chalcogenide films and glasses, this method's mean error, and its root-mean-square error in a change, were: density 3% low and 4% (32 cases, and 1 with no value); Young's modulus 14% low and 20% (32 cases); index 7% high and 11% (18 cases); dielectric constant κ 4% high and 24% (8 cases, and 2 with no value); Tauc gap 22% low and 29% (27 cases). Over amorphous materials of all sorts, they were 1% high and 2% for 50 bond lengths, and 1% high and 13% for 53 coordination numbers. Between like materials the Tauc gap did no better than predicting no change. There were too few cases to judge dielectric constant κ. No formation energy or thermal conductivity was compared.", "properties": {"density": {"bar": "met", "least_change_taken_as_resolved": "10%"}, "Young's modulus": {"bar": "missed, with an error in a change of 20%, against a bar of 13% and 44% for predicting no change", "least_change_taken_as_resolved": "22%"}, "refractive index": {"bar": "missed, with an error in a change of 11%, against a bar of 3.5% and 22% for predicting no change", "least_change_taken_as_resolved": "13%"}, "mean bond length": {"bar": "missed, with an error in a change of 2.7% among films, against a bar of 2% and 22% for predicting no change", "least_change_taken_as_resolved": "4%"}, "mean coordination number": {"bar": "missed, with an error in a change of 13% (15% among films), against a bar of 10% and 69% for predicting no change", "least_change_taken_as_resolved": "17%"}}, "failed": {"Tauc gap, between like materials": "an error in a change of 29%, against a bar of 9% and 24% for predicting no change"}}, "atoms_in_the_cell": {"Ge": 28, "S": 41, "Sb": 34}, "density_g_per_cm3": 4.332, "youngs_modulus_gpa": 27.105, "mean_coordination": 2.893, "mean_bond_length_angstrom": 2.511, "formation_energy_ev_per_atom": -0.083, "bulk_modulus_gpa": 21.302, "shear_modulus_gpa": 10.523, "failures": [], "structure_from_the_learned_potential": {"cubic_cell_side_angstrom": 14.228, "positions_angstrom": {"Ge": [[2.407, 8.019, 5.889], [1.935, 10.645, 12.657], [0.377, 0.291, 6.191], [13.187, 2.899, 8.601], [11.926, 5.252, 1.825], [14.098, 5.215, 11.025], [8.222, 13.873, 2.38], [9.416, 7.555, 6.285], [12.443, 12.678, 13.113], [8.187, 4.105, 6.144], [6.145, 2.883, 7.037], [8.252, 0.207, 7.379], [11.388, 5.61, 5.096], [12.616, 1.333, 1.474], [2.723, 7.928, 0.848], [4.495, 8.704, 3.559], [4.857, 2.343, 0.543], [11.054, 7.255, 0.703], [3.032, 7.144, 11.214], [10.056, 3.697, 2.133], [7.545, 12.483, 8.807], [2.383, 10.403, 5.568], [0.686, 5.828, 7.753], [6.298, 6.179, 2.288], [10.931, 11.625, 11.404], [9.016, 1.903, 9.115], [8.736, 12.685, 0.045], [9.685, 12.897, 4.349]], "S": [[10.885, 1.743, 2.909], [6.136, 0.404, 14.01], [3.386, 8.849, 12.808], [10.299, 8.113, 9.974], [12.014, 11.694, 9.445], [2.669, 7.431, 3.735], [7.924, 6.129, 7.188], [2.807, 5.379, 8.308], [11.355, 0.181, 14.127], [4.565, 9.261, 1.44], [3.241, 12.173, 11.673], [13.215, 0.75, 7.978], [6.73, 0.877, 5.849], [8.62, 10.938, 4.769], [4.456, 10.599, 4.73], [12.053, 5.325, 11.883], [13.789, 6.71, 9.43], [0.395, 3.149, 10.355], [5.274, 12.788, 8.98], [0.812, 11.118, 4.153], [10.155, 13.873, 6.351], [11.902, 12.551, 3.792], [14.041, 13.785, 11.995], [0.33, 7.433, 6.283], [4.913, 4.041, 5.446], [11.514, 6.987, 6.872], [13.094, 5.787, 3.67], [6.239, 7.493, 4.152], [6.291, 12.656, 2.857], [2.371, 11.687, 7.368], [0.271, 10.216, 11.267], [1.414, 11.132, 0.488], [10.147, 10.878, 0.579], [7.494, 10.344, 8.105], [14.193, 1.633, 4.401], [6.723, 7.718, 10.695], [9.631, 6.789, 4.149], [10.306, 0.468, 10.261], [1.509, 5.87, 12.397], [14.131, 3.969, 6.833], [6.911, 11.264, 13.748]], "Sb": [[11.714, 2.909, 12.535], [4.254, 13.199, 6.617], [4.076, 5.315, 1.055], [10.696, 3.165, 5.914], [13.373, 12.047, 5.735], [2.088, 3.941, 2.679], [8.712, 13.13, 11.259], [2.151, 1.76, 0.821], [8.749, 6.323, 10.448], [5.158, 3.98, 9.93], [13.098, 10.877, 0.766], [6.419, 1.754, 2.849], [2.697, 1.335, 7.134], [0.448, 0.032, 2.586], [2.694, 8.987, 9.235], [12.767, 8.488, 13.312], [3.694, 2.651, 12.05], [9.376, 8.924, 2.028], [5.155, 12.425, 0.712], [0.065, 12.395, 10.013], [10.714, 3.972, 8.667], [9.154, 3.262, 13.91], [9.181, 6.094, 13.4], [9.605, 10.203, 6.863], [7.752, 4.207, 3.448], [10.183, 9.24, 12.235], [5.409, 6.04, 11.969], [4.812, 10.612, 10.523], [13.534, 3.624, 0.42], [5.543, 0.506, 11.577], [4.29, 7.212, 7.561], [3.691, 2.202, 4.445], [7.196, 7.794, 0.332], [7.384, 2.686, 11.066]]}}, "structure_relaxed_by_dft": {"cubic_cell_side_angstrom": 14.211, "positions_angstrom": {"Ge": [[2.384, 8.001, 5.815], [1.929, 10.683, 12.653], [0.449, 0.31, 6.209], [13.143, 2.905, 8.561], [11.943, 5.227, 1.816], [14.082, 5.265, 10.966], [8.272, 13.842, 2.487], [9.364, 7.461, 6.288], [12.478, 12.685, 13.163], [8.121, 4.018, 6.06], [6.029, 2.902, 7.028], [8.167, 14.206, 7.546], [11.376, 5.585, 5.083], [12.658, 1.376, 1.483], [2.67, 7.969, 0.857], [4.549, 8.678, 3.524], [4.91, 2.472, 0.539], [11.042, 7.217, 0.676], [3.009, 7.191, 11.212], [10.063, 3.694, 2.083], [7.514, 12.171, 8.924], [2.385, 10.382, 5.561], [0.668, 5.848, 7.682], [6.296, 6.143, 2.233], [10.961, 11.674, 11.462], [8.971, 1.795, 9.137], [8.718, 12.701, 0.141], [9.741, 12.857, 4.411]], "S": [[10.916, 1.761, 2.916], [6.288, 0.499, 14.104], [3.4, 8.909, 12.783], [10.278, 8.162, 9.888], [11.996, 11.805, 9.476], [2.795, 7.283, 3.728], [7.848, 6.02, 7.168], [2.788, 5.334, 8.155], [11.381, 0.224, 14.138], [4.529, 9.307, 1.421], [3.238, 12.214, 11.691], [13.189, 0.753, 7.944], [6.527, 0.701, 6.089], [8.751, 10.85, 4.729], [4.499, 10.508, 4.791], [12.007, 5.342, 11.758], [13.854, 6.81, 9.395], [0.412, 3.209, 10.262], [5.229, 12.758, 9.006], [0.842, 11.141, 4.129], [10.091, 13.887, 6.388], [11.969, 12.681, 3.829], [14.094, 13.792, 12.06], [0.293, 7.453, 6.202], [4.927, 4.028, 5.279], [11.464, 6.906, 6.916], [13.102, 5.783, 3.671], [6.343, 7.526, 4.075], [6.328, 12.624, 2.952], [2.325, 11.601, 7.403], [0.265, 10.23, 11.257], [1.393, 11.157, 0.509], [10.148, 10.846, 0.543], [7.117, 10.226, 7.76], [0.061, 1.646, 4.398], [6.702, 7.758, 10.561], [9.632, 6.782, 4.147], [10.269, 0.599, 10.565], [1.533, 5.844, 12.372], [14.023, 4.0, 6.774], [6.9, 11.308, 13.832]], "Sb": [[11.724, 2.916, 12.476], [4.35, 13.182, 6.607], [4.024, 5.386, 0.947], [10.665, 3.13, 5.886], [13.411, 12.066, 5.747], [2.031, 3.957, 2.526], [8.706, 13.139, 11.501], [2.226, 1.634, 0.812], [8.723, 6.354, 10.364], [5.04, 3.976, 9.932], [13.09, 10.823, 0.822], [6.484, 1.626, 2.931], [2.779, 1.311, 7.121], [0.523, 0.032, 2.575], [2.613, 9.025, 9.203], [12.77, 8.475, 13.29], [3.611, 2.517, 12.014], [9.324, 8.911, 1.962], [5.182, 12.611, 0.797], [0.094, 12.448, 10.035], [10.654, 3.894, 8.647], [9.148, 3.192, 13.845], [9.136, 6.032, 13.354], [9.408, 10.068, 6.953], [7.733, 4.156, 3.372], [10.189, 9.259, 12.184], [5.398, 6.081, 11.89], [4.764, 10.617, 10.517], [13.58, 3.669, 0.37], [5.632, 0.525, 11.587], [4.24, 7.251, 7.557], [3.64, 2.17, 4.346], [7.158, 7.773, 0.268], [7.348, 2.749, 11.016]]}}, "run_times": ["melt and quench on a learned NEP in LAMMPS, and an anneal on PET-MAD-S 1.6, 6 runs (97 to 103 atoms): 857 to 1,533 s each on 4 vCPUs (AMD EPYC).", "r²SCAN+rVV10 relaxation in VASP, 6 runs (97 to 103 atoms): 430 to 1,184 s each on 16 vCPUs (AMD EPYC, Intel Xeon).", "r²SCAN response to a field in VASP, with no result: 8,268 s on 16 vCPUs (AMD EPYC).", "r²SCAN+rVV10 elastic constants in VASP, 6 runs (97 to 103 atoms): 626 to 1,091 s each on 16 vCPUs (AMD EPYC, Intel Xeon).", "HSE06 levels in VASP, 4 runs (97 to 103 atoms): 187 to 230 s each on 16 vCPUs (AMD EPYC).", "r²SCAN optical spectrum in VASP, 4 runs (97 to 103 atoms): 399 to 1,127 s each on 16 vCPUs (AMD EPYC, Intel Xeon).", "r²SCAN response to a field in VASP, 3 runs (97 to 103 atoms): 1,870 to 4,198 s each on 16 vCPUs (AMD EPYC, Intel Xeon).", "r²SCAN+rVV10 force constants in VASP, 3 runs (97 to 103 atoms): 432 to 585 s each on 16 vCPUs (AMD EPYC, Intel Xeon)."]}